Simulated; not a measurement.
{"formula": "Y4Mo4O11", "space_group": "Pbam", "property": "surface energy and band edges", "of": {"face": "(1 1 0)", "terminations": ["2 Mo, with Mo2O2 at 0.22 Å beneath it as cut", "2 Mo, with Mo2O2 at 0.22 Å beneath it as cut"]}, "method": {"name": "r²SCAN+U (U = 2.7 eV on Mo) on a slab", "program": "dft"}, "notes": ["Those differ slightly, which adds to the error of any difference between the runs, and can by itself fail a check.", "The slab's two sides end in the same planes, but their atoms may lie differently, so its energy and stress are their means, and any pair of numbers has one for each.", "In the slab, the orbitals that have a U started from the crystal's own filling. The free atoms were slightly shaken. The outer ions' other fillings weren't searched, and one may lie lower.", "The slab is bare and stoichiometric. A learned potential (PET-OMat) chose its cut and starting positions, from which r²SCAN+U relaxed it.", "The remaining notes are on the crystal's structure and ground state.", "The gap in r²SCAN+U may be too narrow, but a U on Mo or W can also open a gap in a crystal that is really a metal.", "r²SCAN+U can choose the wrong magnetic order, or give one to a crystal that really has none."], "caution": "Some of these results are doubtful; see the notes after them.", "structure": {"cell": {"a": 10.779, "b": 16.025, "c": 5.792}, "sites": [["Y", "4g", 0.0804, 0.0977, 0], ["Y", "4g", 0.1785, 0.7752, 0], ["Y", "4h", 0.1015, 0.2356, 0.5], ["Y", "4h", 0.1112, 0.9207, 0.5], ["Mo", "4g", 0.0995, 0.4276, 0], ["Mo", "4h", 0.0946, 0.4329, 0.5], ["Mo", "8i", 0.1374, 0.5879, 0.2528], ["O", "4e", 0, 0, 0.2524], ["O", "4g", 0.0469, 0.6589, 0], ["O", "4g", 0.2364, 0.5205, 0], ["O", "4h", 0.0407, 0.6579, 0.5], ["O", "4h", 0.2377, 0.5198, 0.5], ["O", "8i", 0.0349, 0.8269, 0.251], ["O", "8i", 0.1946, 0.3593, 0.2585], ["O", "8i", 0.2271, 0.1748, 0.2375]], "relaxed_in": "r²SCAN+U (U = 2.7 eV on Mo)", "starting_structure": "a measured one from the Crystallography Open Database", "slab": {"atoms": 152, "thickness_A": 17.9, "surface_cell": {"a": 5.79, "b": 19.31, "gamma": 90.0}}}, "values": {"mean_surface_energy_J_per_m2": null, "ionisation_energy_eV": null, "electron_affinity_eV": null}, "ground_state": {"method": "r²SCAN+U", "program": "dft", "energy_above_hull_meV_per_atom": 107, "magnetic_order": "antiferromagnetic"}, "notes_on_the_results": {"notes": ["The slab, or the cell that it's set against, may not have kept the crystal's state of spins and orbitals. So its figures are unreliable, and none is given as a value.", "The cut breaks 16.1 Mo–Mo (2.90 to 2.96 Å), 10.7 Mo–O (2.06 to 2.11 Å) and 7.2 Y–O (2.35 to 2.63 Å) bonds per nm², for the two new faces together.", "The remaining notes are on the crystal's structure and ground state.", "The lowest calculated mixture of competing phases rests on the fitted energy of Mo, with which that metal's compounds are usually off by 0.1 eV for each of its atoms, and seldom by over 0.3. Alloys and other metal-rich compounds of Mo are left out in r²SCAN+U, and one of them might lower the mixture.", "In its magnetic order, a distortion shifts atoms by up to 0.03 Å, which is averaged out in the structure that is given.", "A U works against bonds between atoms of Mo or W, and favours moments in their place. In this crystal, atoms of Mo or W have moments, and their polyhedra share edges or faces. Not all such neighbours really bond. But if these do, their moments, their couplings and the gap may be false, and a form with shorter bonds may be more stable. An oxide may also seem much more stable than it is: of 36 with such moments, the U lowered the energy above the hull in 28, and by over 100 meV per atom in 11."], "on_the_method": {"known_error": "None applies, since it gives no value."}}, "run_times": {"this_property": ["The learned potential PET-OMat, first guess at the structure, which DFT may not use (76 atoms): 14 s on 4 vCPUs (AMD EPYC).", "The learned potential PET-OMat, screening and relaxations of candidate slabs, 5 runs: from 9 s (at most 96 atoms) to 12 min (at most 200 atoms, 6 faces) on 16 vCPUs (AMD EPYC), summing to 24 min.", "r²SCAN+U relaxation in a fixed cell, 8 runs (spin-polarised): from 2.2 min (76 atoms, 16 k-points, 6 steps) to 45 min (152 atoms, 3 k-points, cell with vacuum, 16 steps) on 16 vCPUs, summing to 94 min.", "r²SCAN+U single point, 11 runs (spin-polarised): from 82 s (76 atoms, 6 k-points, cell with vacuum) to 15 min (152 atoms, 15 k-points, cell with vacuum) on 16 vCPUs (Intel Xeon), summing to 60 min.", "r²SCAN+U single point with band energies, 3 runs (spin-polarised): from 45 s (76 atoms, 6 k-points, bands at 1 k-point) to 33 min (152 atoms, 15 k-points, bands at 22 k-points, cell with vacuum) on 16 vCPUs (Intel Xeon), summing to 34 min.", "HSE06 single point with band energies (76 atoms, 6 k-points, bands at 2 k-points, spin-polarised): 4.8 min on 32 vCPUs (AMD EPYC).", "PBEsol+U single point, 2 runs (76 atoms, 4 k-points, spin-polarised): 58 to 65 s each on 4 vCPUs (AMD EPYC).", "PBEsol+U search for the lowest filling of the orbitals (76 atoms, 4 k-points, spin-polarised, light settings): 2.9 min on 4 vCPUs (AMD EPYC).", "HSE06 single point with band energies (76 atoms, 6 k-points, bands at 2 k-points, spin-polarised): 27 min on 32 vCPUs (AMD EPYC).", "HSE06 single point (76 atoms, 6 k-points, spin-polarised, cell with vacuum): 8.4 h on 32 vCPUs (AMD EPYC).", "Together these used 342 vCPU-hours.", "These runs were for 3 cuts of its faces together."]}}